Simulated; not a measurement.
{"formula": "Mg8Ag6Zn", "space_group": "R-3", "property": "Bader charges", "method": {"name": "r²SCAN, with Bader's analysis of the density", "program": "our DFT code", "known_error": "In our tests on over 100 crystals, our DFT code's and VASP's mean charges of an element differed by 0.01 e in the median, and by about 0.3 e at most, in perchlorates, where our DFT code's match a calculation with all the electrons."}, "notes": ["Sites are numbered by element in the order of the structure's list, and are given only where an element's atoms differ by 0.05 e or more.", "A Bader charge is not an oxidation state: in a salt it's usually smaller, and in an alloy it also counts how the atoms share the space.", "Our own script averages the atoms' charges, and gives any maximum of the density on a bond between two like atoms of a non-metal or metalloid to those atoms.", "Electrons between the atoms, as in an electride, count as an atom's unless the density has a maximum there."], "structure": {"cell": {"a": 7.878, "c": 17.033}, "sites": [["Mg", "6c", 0, 0, 0.3344], ["Mg", "18f", 0.0016, 0.3393, 0.8828], ["Ag", "18f", 0.0001, 0.6757, 0.951], ["Zn", "3a", 0, 0, 0]], "relaxed_in": "r²SCAN", "starting_structure": "a calculated one from the Alexandria database"}, "values": {"mean_charges_e": {"Mg": 1.45, "Ag": -1.96, "Zn": 0.13}, "charges_of_unlike_sites_e": {"Mg1": 1.5, "Mg2": 1.44}, "mean_basin_volumes_Å3": {"Mg": 8.2, "Ag": 37.0, "Zn": 17.6}}, "ground_state": {"method": "r²SCAN", "program": "our DFT code", "energy_above_hull_meV_per_atom": 97, "magnetic_order": "none"}, "run_times": {"this_property": ["Our DFT code, r²SCAN single point with Bader charges (15 atoms, 324 k-points): 30 s on 16 vCPUs (Intel Xeon)."]}}